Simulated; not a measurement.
{"formula": "MnCoGe", "space_group": "Pnma", "property": "phonon spectrum", "method": {"name": "harmonic phonons by finite displacements in r²SCAN", "program": "The DFT code for the forces and phonopy 4.13 for the interpolation, with our own scripts for the force constants and sums", "known_error": "In our tests on crystals that r²SCAN makes magnetic metals, the highest optical frequency at Γ, without any longitudinal shift, was typically 4% from the measured one and at worst 19% (12 crystals), but it gave a stable ferromagnet (hcp Co) a large imaginary mode in two programs."}, "notes": ["The force constants are from frozen waves at 9 distinct wavevectors, on a superlattice that is at least 14 Å across.", "The k-mesh stands for a supercell 42 Å across, and not the 48 or more that we aim at in a metal, to keep within our limits on one calculation's memory and time.", "The electrons are smeared by 0.15 eV, which weakens any anomaly that comes from the Fermi surface.", "The sums over the modes are given whether or not the crystal survives to each temperature, and leave out anharmonicity, thermal expansion, the electrons' part and the spins' part.", "The k-points can move a metal's low modes far: in our tests a denser mesh raised one by half in one metal, and made a large imaginary one real in another.", "An instability that the Fermi surface causes between the calculated wavevectors could be missed, as could a weak one to a uniform strain.", "The Debye temperature is that of a Debye spectrum with the same mean frequency, and can lie far from the usual one, which rests on the sound waves.", "The dispersion's lines are in the reciprocal axes of the conventional cell, and run from Γ up to the wave that doubles the primitive cell. A point with * is interpolated, which is least sure for the lowest branches, and can make a real mode imaginary.", "Wavevectors q are in the reciprocal axes of the conventional cell.", "The remaining notes are on the crystal's structure and ground state.", "A real form can lie above another if it is made at high pressure or temperature. DFT can also misrank two forms, as r²SCAN puts rutile above anatase, and hcp Co above bcc.", "r²SCAN puts the magnetic metals Cr, Fe and Co too low in energy beside many of their compounds, so one that has been made can seem unstable, most of all where that element is among its competing phases.", "r²SCAN can give a metal moments that are too large, or that the real one lacks, and can choose the wrong order.", "r²SCAN's large moments on Mn made several metals' volumes over 5% too large in our tests."], "values": {"has_imaginary_modes": false, "highest_frequency_cm-1": 317, "optical_frequencies_at_gamma_cm-1": [77, 105, 113, 128, 134, 136, 136, 140, 166, 175, 180, 183, 191, 194, 196, 197, 198, 206, 214, 222, 234, 237, 252, 254, 256, 272, 274, 294, 302, 305, 305, 307, 317], "frequencies_at_zone_boundary_cm-1": {"q = (1/2, 0, 0)": [65, 65, 79, 79, 100, 100, 124, 124, 128, 128, 150, 150, 181, 181, 190, 190, 195, 195, 199, 199, 205, 205, 236, 236, 247, 247, 262, 262, 275, 275, 302, 302, 306, 306, 310, 310], "q = (0, 0, 1/2)": [66, 66, 69, 69, 117, 117, 126, 126, 139, 139, 160, 160, 164, 164, 177, 177, 194, 194, 204, 204, 208, 208, 222, 222, 239, 239, 252, 252, 292, 292, 298, 298, 306, 306, 313, 313], "q = (1/2, 0, 1/2)": [78, 78, 86, 86, 96, 96, 117, 117, 132, 132, 174, 174, 179, 179, 181, 181, 194, 194, 198, 198, 205, 205, 206, 206, 248, 248, 262, 262, 298, 298, 301, 301, 302, 302, 310, 310], "q = (0, 1/2, 1/2)": [79, 79, 103, 103, 109, 109, 116, 116, 140, 140, 165, 165, 176, 176, 177, 177, 198, 198, 200, 200, 231, 231, 238, 238, 242, 242, 256, 256, 275, 275, 303, 303, 304, 304, 313, 313], "q = (0, 1/2, 0)": [82, 82, 101, 101, 109, 109, 118, 118, 143, 143, 166, 166, 183, 183, 187, 187, 190, 190, 199, 199, 217, 217, 232, 232, 236, 236, 256, 256, 290, 290, 292, 292, 310, 310, 313, 313], "q = (1/2, 1/2, 0)": [92, 92, 92, 92, 119, 119, 119, 119, 147, 147, 147, 147, 177, 177, 177, 177, 195, 195, 195, 195, 226, 226, 226, 226, 249, 249, 249, 249, 296, 296, 296, 296, 308, 308, 308, 308], "q = (1/2, 1/2, 1/2)": [93, 93, 93, 93, 121, 121, 121, 121, 147, 147, 147, 147, 165, 165, 165, 165, 194, 194, 194, 194, 238, 238, 238, 238, 253, 253, 253, 253, 292, 292, 292, 292, 307, 307, 307, 307]}, "dispersion_cm-1": {"(ζ, 0, 0)": {"ζ = 0": [0, 0, 0, 77, 105, 113, 128, 134, 135, 136, 140, 166, 175, 180, 183, 191, 194, 196, 197, 198, 206, 214, 222, 234, 237, 252, 254, 256, 272, 274, 294, 302, 305, 305, 307, 317], "ζ = 1/4*": [39, 41, 64, 76, 108, 111, 111, 112, 136, 139, 156, 167, 170, 184, 187, 190, 191, 192, 194, 200, 206, 212, 229, 233, 248, 250, 255, 259, 273, 277, 297, 304, 304, 305, 308, 315], "ζ = 1/2": [65, 65, 79, 79, 100, 100, 124, 124, 128, 128, 150, 150, 181, 181, 190, 190, 195, 195, 199, 199, 205, 205, 236, 236, 247, 247, 262, 262, 275, 275, 302, 302, 306, 306, 310, 310]}, "(0, ζ, 0)": {"ζ = 0": [0, 0, 0, 77, 105, 113, 128, 134, 135, 136, 140, 166, 175, 180, 183, 191, 194, 196, 197, 198, 206, 214, 222, 234, 237, 252, 254, 256, 272, 274, 294, 302, 305, 305, 307, 317], "ζ = 1/4*": [60, 66, 83, 100, 103, 114, 115, 121, 141, 145, 151, 155, 164, 176, 178, 192, 195, 201, 201, 206, 207, 213, 223, 243, 244, 246, 249, 256, 257, 283, 302, 305, 308, 311, 311, 311], "ζ = 1/2": [82, 82, 101, 101, 109, 109, 118, 118, 143, 143, 166, 166, 183, 183, 187, 187, 190, 190, 199, 199, 217, 217, 232, 232, 236, 236, 256, 256, 290, 290, 292, 292, 310, 310, 313, 313]}, "(0, 0, ζ)": {"ζ = 0": [0, 0, 0, 77, 105, 113, 128, 134, 135, 136, 140, 166, 175, 180, 183, 191, 194, 196, 197, 198, 206, 214, 222, 234, 237, 252, 254, 256, 272, 274, 294, 302, 305, 305, 307, 317], "ζ = 1/4*": [33, 37, 70, 90, 93, 100, 133, 134, 136, 140, 147, 163, 171, 176, 180, 190, 191, 196, 199, 203, 206, 214, 215, 228, 238, 244, 252, 253, 279, 294, 295, 301, 302, 305, 310, 316], "ζ = 1/2": [66, 66, 69, 69, 117, 117, 126, 126, 139, 139, 160, 160, 164, 164, 177, 177, 194, 194, 204, 204, 208, 208, 222, 222, 239, 239, 252, 252, 292, 292, 298, 298, 306, 306, 313, 313]}}, "density_of_states": {"bin_width_cm-1": 20, "percent_of_modes": [0, 0, 1, 3, 7, 8, 5, 7, 10, 12, 8, 6, 10, 2, 6, 15]}, "mean_frequency_cm-1": 199, "mean_frequency_by_element_cm-1": {"Mn": 172, "Co": 219, "Ge": 206}, "debye_temperature_of_the_mean_frequency_K": 382, "widest_gap_cm-1": 0, "zero_point_energy_meV_per_atom": 37.0, "vibrational_free_energy_meV_per_atom": {"50 K": 37, "100 K": 34, "200 K": 19, "298 K": -6, "600 K": -126, "1000 K": -344}, "vibrational_entropy_J_per_K_mol_atoms": {"50 K": 2.0, "100 K": 8.2, "200 K": 20.3, "298 K": 29.1, "600 K": 45.7, "1000 K": 58.3}, "isochoric_heat_capacity_J_per_K_mol_atoms": {"50 K": 4.9, "100 K": 13.5, "200 K": 20.8, "298 K": 22.9, "600 K": 24.4, "1000 K": 24.8}, "isochoric_specific_heat_at_298_K_J_per_g_K": 0.369, "mean_on_site_force_constant_N_per_m": {"Mn": 104, "Co": 185, "Ge": 213}, "rms_displacement_along_one_axis_at_298_K_Å": {"Mn": 0.084, "Co": 0.072, "Ge": 0.074}, "rms_displacement_along_one_axis_at_0_K_Å": {"Mn": 0.045, "Co": 0.04, "Ge": 0.038}, "rms_displacement_by_axis_at_298_K_Å": {"Mn": {"a": 0.084, "b": 0.083, "c": 0.085}, "Co": {"a": 0.077, "b": 0.07, "c": 0.068}, "Ge": {"a": 0.078, "b": 0.067, "c": 0.076}}}, "structure": {"cell": {"a": 5.903, "b": 3.828, "c": 6.89}, "sites": [["Mn", "4c", 0.0147, 0.25, 0.194], ["Co", "4c", 0.161, 0.25, 0.558], ["Ge", "4c", 0.2707, 0.25, 0.882]], "relaxed_in": "r²SCAN", "starting_structure": "a calculated one from the Materials Project"}, "ground_state": {"method": "r²SCAN", "program": "dft", "energy_above_hull_meV_per_atom": 21, "magnetic_order": "ferromagnetic"}, "notes_on_the_results": {"notes": ["The zone's boundary is listed only where a wave doubles the cell. The softest mode there has 44% of its kinetic energy on Ge, 35% on Mn and 21% on Co, and moves the atoms mostly along c.", "The spectrum has no gap wider than 6 cm⁻¹.", "The forces are those of its calculated ferromagnetic order at 0 K.", "The remaining notes are on the crystal's structure and ground state.", "The crystal lies 21 meV per atom above another structure of this formula, one built by analogy with a form of MnRhGe, in space group Ima2."]}, "run_times": {"this_property": ["r²SCAN single point, 69 runs (spin-polarised): from 21 s (12 atoms, 432 k-points) to 18 min (48 atoms, 108 k-points) on 16 vCPUs, summing to 5.4 h.", "phonopy, phonon spectrum and thermal properties from given force constants (12 atoms): 2 s on 4 vCPUs (AMD EPYC).", "phonopy, phonon density of states from given force constants (12 atoms): 2 s on 4 vCPUs (AMD EPYC).", "phonopy, phonon dispersion from given force constants (12 atoms): 2 s on 4 vCPUs (AMD EPYC).", "Together these used 87 vCPU-hours."]}}